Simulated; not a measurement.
{"formula": "CuMn3Cr2(PO4)6", "space_group": "P1", "property": "magnetic ground state among collinear orders", "method": {"name": "r²SCAN+U (U = 1.7 eV on Mn and 1 eV on Cr)", "program": "dft", "known_error": "On oxides and halides with a U in our tests, it told rightly whether a magnet has a net moment or is an antiferromagnet in 158 of 184, missed measured ordered moments by 0.3 μB on average, and gave an order to 10 of 11 that really have none. Its competing phases and elements may have used any of our builds. Put on one zero, their energies agreed within 0.13 meV per atom in nine of ten, but about one magnetic run in fifty ended in another state."}, "notes": ["The moments are spins alone, and a site's is that within a sphere whose radius is about 0.4 of its atom's shortest bond.", "A label such as Mn3 counts that element's sites, in the structure's order.", "The polarisation is averaged over about 0.1 eV.", "r²SCAN binds monovalent Cu in oxides too weakly against divalent Cu and the metal, by about 0.1 eV for each Cu atom in our test against measurement. So it makes Cu₂O unstable against CuO and Cu, though the real one is stable.", "With a U, an order of the d orbitals can distort a crystal far more than it really does."], "caution": "Some of these results are doubtful; see the notes after them.", "values": {"magnetic_order": "ferrimagnetic", "kind_of_order_is_decided_in_this_method": false, "net_moment_μB_per_formula_unit": 4.0, "magnetisation_T": 0.11, "site_moments_μB": {"Cu": -1.01, "Mn3": 3.25, "Mn2": 3.18, "Mn1": 3.24, "Cr2": -2.48, "Cr1": -2.48, "O16": 0.03, "O4": -0.09, "O20": -0.09, "O24": -0.08, "O7": -0.07, "O3": -0.08, "O23": -0.08}, "spin_polarisation_at_fermi_level_percent": 100, "whole_band_gap_of_the_insulating_spin_eV": 2.66, "list_of_orders": [{"order": "the ground state's order (spins opposed in none of the Cr1–Cu pairs at 2.85 Å, all of the Cr2–Mn2 pairs at 2.88 Å, all of the Cr2–Mn3 pairs at 2.88 Å and all of the Cr1–Mn1 pairs at 2.89 Å)", "energy_meV_per_magnetic_atom": -22}, {"order": "spins opposed in all of the Cr1–Cu pairs at 2.85 Å, all of the Cr2–Mn2 pairs at 2.88 Å, all of the Cr2–Mn3 pairs at 2.88 Å and none of the Cr1–Mn1 pairs at 2.89 Å", "energy_meV_per_magnetic_atom": -22}, {"order": "Cu opposed to Mn and Cr (spins opposed in all of the Cr1–Cu pairs at 2.85 Å, none of the Cr2–Mn2 pairs at 2.88 Å, none of the Cr2–Mn3 pairs at 2.88 Å and none of the Cr1–Mn1 pairs at 2.89 Å)", "energy_meV_per_magnetic_atom": -19.9}, {"order": "Cr opposed to Cu and Mn (spins opposed in all of the Cr1–Cu pairs at 2.85 Å, all of the Cr2–Mn2 pairs at 2.88 Å, all of the Cr2–Mn3 pairs at 2.88 Å and all of the Cr1–Mn1 pairs at 2.89 Å)", "energy_meV_per_magnetic_atom": -5.3}, {"order": "parallel spins", "energy_meV_per_magnetic_atom": 0}]}, "structure": {"cell": {"a": 8.189, "b": 8.237, "c": 8.352, "alpha": 61.84, "beta": 62.39, "gamma": 62.04}, "sites": [["Cu", "1a", 0, 0, 0], ["Mn", "1a", 0.2967, 0.2841, 0.2824], ["Mn", "1a", 0.5041, 0.4968, 0.4999], ["Mn", "1a", 0.7871, 0.7922, 0.7855], ["Cr", "1a", 0.145, 0.1448, 0.1408], ["Cr", "1a", 0.6467, 0.6429, 0.6428], ["P", "1a", 0.1048, 0.6833, 0.3891], ["P", "1a", 0.1895, 0.6037, 0.8923], ["P", "1a", 0.3938, 0.095, 0.6953], ["P", "1a", 0.5996, 0.8938, 0.1964], ["P", "1a", 0.6975, 0.3943, 0.0901], ["P", "1a", 0.8977, 0.1897, 0.5939], ["O", "1a", 0.0355, 0.66, 0.8065], ["O", "1a", 0.05, 0.2087, 0.3898], ["O", "1a", 0.0962, 0.8891, 0.2385], ["O", "1a", 0.1535, 0.7528, 0.9707], ["O", "1a", 0.1573, 0.5266, 0.3109], ["O", "1a", 0.1948, 0.3968, 0.0404], ["O", "1a", 0.2439, 0.0782, 0.8989], ["O", "1a", 0.258, 0.6357, 0.4732], ["O", "1a", 0.3229, 0.128, 0.5433], ["O", "1a", 0.3926, 0.0574, 0.2091], ["O", "1a", 0.3981, 0.5833, 0.7455], ["O", "1a", 0.4674, 0.2523, 0.6544], ["O", "1a", 0.5414, 0.3253, 0.1199], ["O", "1a", 0.5575, 0.889, 0.7089], ["O", "1a", 0.5734, 0.7391, 0.4029], ["O", "1a", 0.6318, 0.8268, 0.0436], ["O", "1a", 0.6579, 0.4642, 0.2449], ["O", "1a", 0.7184, 0.5505, 0.8846], ["O", "1a", 0.7356, 0.3975, 0.5753], ["O", "1a", 0.7567, 0.9582, 0.1703], ["O", "1a", 0.8241, 0.0351, 0.6291], ["O", "1a", 0.899, 0.6957, 0.5347], ["O", "1a", 0.9021, 0.2346, 0.0782], ["O", "1a", 0.9628, 0.1573, 0.7504]], "relaxed_in": "r²SCAN+U (U = 1.7 eV on Mn and 1 eV on Cr)", "starting_structure": "a calculated one from the Alexandria database"}, "ground_state": {"method": "r²SCAN+U", "program": "dft", "energy_above_hull_meV_per_atom": 99}, "notes_on_the_results": {"notes": ["By their coarse meshes of k-points, the list's energies can be several meV off.", "The crystal's relaxation began in space group R3 with 36 atoms in the primitive cell, and didn't keep that symmetry.", "The magnetic order is undecided, since the lowest states are too close to rank with confidence. One of them has a net moment of 10.0 μB per formula unit, and the values are for another. Spins are opposed in all of the Cr2–Mn2 pairs at 2.86 Å and in all of the Cr2–Mn3 pairs at 2.87 Å.", "This is the lowest state found from 48 collinear starts. The list's distances and energies, per Cu or Mn or Cr atom, are from rougher runs with fewer k-points, on the structure relaxed from parallel spins. With the two compared states relaxed and with the full k-points, this state lies 27 meV per Cu or Mn or Cr atom below parallel spins. The list leaves out further states, from −19.8 up.", "The electrons with a U may settle in several states, and this is the lowest that a search found in this cell. The orbitals with a U have less symmetry than the starting structure, and the atoms were free to follow. A run that starts from free atoms' orbitals, with high parallel spins, ends instead in another metallic state. That lies 3 meV per atom above the lowest state that a search of the orbitals finds, with both on a starting guess that a learned potential had relaxed and DFT hadn't.", "It is a half-metal, with its gap in the minority spin.", "The crystal comes out as a metal with its U, which suits insulators: a U favours moments, and an order of charges or orbitals that would open a gap can be missed."]}}